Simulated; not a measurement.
{"formula": "Cs2AgHgF6", "space_group": "I4/mmm", "property": "orbital make-up of the electronic states", "method": {"name": "r²SCAN, with Löwdin's projections of the states", "program": "our DFT code", "known_error": "In our tests on 61 crystals, our DFT code and VASP agreed within 0.05 eV on a centre and 1 point on a share nine times in ten, but another choice of orbitals often changes a share by 10 to 60% of itself, and typically moves a centre by 0.1 eV, or by 0.3 for an early metal's d and 0.7 for a metal's p."}, "notes": ["Our DFT code projects the states on free atoms' orbitals, made orthogonal by Löwdin's method, and our own script averages over energy, so counts and shares are approximate.", "A shell's centre is the mean energy of the middle 80% of its filled states, over all its element's atoms, and its marks are the means around their 10% and 90% points. Its count includes its share of the bonds, so a formally empty shell has one too.", "What a shell has below the lowest energy that is counted, as in the 2s bands of N, O and F, is left out, so its count can be short.", "Energies are from the valence-band top, and states are counted down to −12 eV, or −17 for Cs 5p and Hg 5d. A shell may have gaps between its marks, so its centre is a mean and needn't be a level. Weight in a distant band can pull a mark far out, and the centre too.", "The shares of the highest filled and the lowest empty state are means over any states that are degenerate with them. Those within 0.3 eV can differ, since a flatter band nearby can outweigh that state.", "The rest of the states lies in shells that aren't named, such as most elements' outer s, or in no orbital, as between the atoms. Most metals' empty p shells aren't projected on, so their neighbours' counts and shares take in part of that weight.", "The empty d shell of Cs isn't projected on, so the other atoms' shares take in part of that weight.", "These states are calculated without spin–orbit coupling, which would split Cs 5p and Hg 5d.", "The remaining notes are on the crystal's structure and ground state.", "r²SCAN can choose the wrong magnetic order, or give one to a crystal that really has none."], "caution": "The crystal's structure or ground state is in some doubt; see the notes after the results.", "values": {"filled_shells": {"Cs 5p": {"electrons_per_atom": 6.0, "centre_eV": -6.4, "lower_mark_eV": -6.7, "upper_mark_eV": -5.2}, "Ag 4d": {"electrons_per_atom": 9.3, "centre_eV": -2.63, "lower_mark_eV": -4.9, "upper_mark_eV": -1.0}, "Hg 5d": {"electrons_per_atom": 9.8, "centre_eV": -4.99, "lower_mark_eV": -6.5, "upper_mark_eV": -2.2}, "F 2p": {"electrons_per_atom": 5.7, "centre_eV": -3.1, "lower_mark_eV": -5.5, "upper_mark_eV": -1.8}}, "shares_within_0.3_eV_of_the_valence_band_top_percent": {"F 2p": 51, "Ag 4d": 38, "Hg 5d": 9, "the rest": 2}, "shares_within_0.3_eV_of_the_conduction_band_bottom_percent": {"Ag 4d": 52, "F 2p": 40, "Hg 5d": 4, "the rest": 4}, "shares_of_the_highest_filled_state_percent": {"F 2p": 52, "Ag 4d": 34, "Hg 5d": 12, "the rest": 2}, "shares_of_the_lowest_empty_state_percent": {"Ag 4d": 50, "F 2p": 38, "Hg 5d": 5, "the rest": 7}}, "structure": {"cell": {"a": 6.392, "c": 9.265}, "sites": [["Cs", "4d", 0, 0.5, 0.25], ["Ag", "2a", 0, 0, 0], ["Hg", "2b", 0, 0, 0.5], ["F", "4e", 0, 0, 0.273], ["F", "8h", 0.2331, 0.2331, 0]], "relaxed_in": "r²SCAN", "starting_structure": "a calculated one from the Alexandria database"}, "ground_state": {"method": "r²SCAN", "program": "our DFT code", "energy_above_hull_meV_per_atom": 4, "magnetic_order": "antiferromagnetic"}, "notes_on_the_results": {"notes": ["The highest energy at which Cs 5p holds most of the states is −6.13 eV, with no empty range between that and the next filled states.", "The remaining notes are on the crystal's structure and ground state.", "Without a U, the gap in r²SCAN of a compound with moments on an open d shell can be several times too narrow."]}, "run_times": {"this_property": ["Our DFT code, r²SCAN single point with density of states (20 atoms, 6×6×6 k-mesh, 11×11×11 k-mesh for the density of states, spin-polarised): 95 s on 16 vCPUs (AMD EPYC)."]}}